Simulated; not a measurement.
{"series": "surface segregation, as the crystal changes (dopant: O; its sublattice: anion sites; face: (001)-2×2; cover: H)", "what_changes": "the crystal", "about": "These values are gathered from the members' own records, and the series may have further members that aren't given here. A pair of members is compared in the methods that have both. The methods disagree on it if two put it in opposite orders, each by more than any stated margin, and it's otherwise too close to tell if one is within that margin. Signs are counted likewise. A percentage is null where the mean size is within the margin. Agreement between methods doesn't show that they're right.", "quantities": [{"quantity": "the segregation energy from a deep layer to the lowest site in the outermost layer of the atoms that it replaces, with any cover left in place, in eV", "methods_and_checks": ["Plane-wave PAW DFT on slabs in the DFT code, with no zero-point terms. The structures were relaxed with r²SCAN+rVV10, and any other method is a single point on those. This sort of step missed our check against measurements. Against 6 measured segregation enthalpies on Si(001) and Ge(001), r²SCAN+rVV10 was off by 0.29 eV on average (53% of their mean size), and too low in 4. On the same structures the error was 0.30 eV (53%) in HSE06-D3(BJ), 0.26 eV (47%) in rev-vdW-DF2, 0.28 eV (51%) in RPBE. Of 9 differences over 0.3 eV between those cases, r²SCAN+rVV10 had the right sign in 8, and was off by 0.39 eV (72%) on average. The references are all one laboratory's, from growth that may not have reached equilibrium, and no compound was checked. RPBE has no dispersion term, so can put a state that dispersion binds, as it does a large adsorbed molecule, far too high. The methods' agreement is therefore also counted without it. "], "members": [{"member": "GaP", "note": "Its own record lists a doubt.", "r²SCAN+rVV10": -1.3, "HSE06-D3(BJ)": -1.51, "rev-vdW-DF2": -1.07, "RPBE": -1.17}, {"member": "InP", "note": "Its own record lists a doubt. On a finer k-mesh, r²SCAN+rVV10 gives -0.88 eV.", "r²SCAN+rVV10": -0.91, "HSE06-D3(BJ)": -1.18, "rev-vdW-DF2": -0.6, "RPBE": -0.82}], "agreement": {"margin": 0.03, "all methods but RPBE": {"on_each_member's_sign": {"agree": 2, "disagree": 0}, "on_each_pair's_order": {"agree": 1, "disagree": 0}}, "all methods": {"on_each_member's_sign": {"agree": 2, "disagree": 0}, "on_each_pair's_order": {"agree": 1, "disagree": 0}}, "HSE06-D3(BJ) against r²SCAN+rVV10": {"on_each_member's_sign": {"agree": 2, "disagree": 0}, "on_each_pair's_order": {"agree": 1, "disagree": 0}, "mean_difference": -0.24, "mean_absolute_difference_as_percent_of_the_mean_size": 21.7, "mean_absolute_difference_in_changes_between_members_as_percent_of_their_mean_size": 15.4}, "rev-vdW-DF2 against r²SCAN+rVV10": {"on_each_member's_sign": {"agree": 2, "disagree": 0}, "on_each_pair's_order": {"agree": 1, "disagree": 0}, "mean_difference": 0.27, "mean_absolute_difference_as_percent_of_the_mean_size": 24.4, "mean_absolute_difference_in_changes_between_members_as_percent_of_their_mean_size": 20.5}, "RPBE against r²SCAN+rVV10": {"on_each_member's_sign": {"agree": 2, "disagree": 0}, "on_each_pair's_order": {"agree": 1, "disagree": 0}, "mean_difference": 0.11, "mean_absolute_difference_as_percent_of_the_mean_size": 10.0, "mean_absolute_difference_in_changes_between_members_as_percent_of_their_mean_size": 10.3}}}, {"quantity": "the segregation energy from a deep layer to the lowest site in the second outermost layer of the atoms that it replaces, with any cover left in place, in eV", "methods_and_checks": ["Plane-wave PAW DFT on slabs in the DFT code, with no zero-point terms. The structures were relaxed with r²SCAN+rVV10, and any other method is a single point on those. This sort of step missed our check against measurements. Against 6 measured segregation enthalpies on Si(001) and Ge(001), r²SCAN+rVV10 was off by 0.29 eV on average (53% of their mean size), and too low in 4. On the same structures the error was 0.30 eV (53%) in HSE06-D3(BJ), 0.26 eV (47%) in rev-vdW-DF2, 0.28 eV (51%) in RPBE. Of 9 differences over 0.3 eV between those cases, r²SCAN+rVV10 had the right sign in 8, and was off by 0.39 eV (72%) on average. The references are all one laboratory's, from growth that may not have reached equilibrium, and no compound was checked. RPBE has no dispersion term, so can put a state that dispersion binds, as it does a large adsorbed molecule, far too high. The methods' agreement is therefore also counted without it. "], "members": [{"member": "GaP", "note": "Its own record lists a doubt.", "r²SCAN+rVV10": -0.56, "HSE06-D3(BJ)": -0.59, "rev-vdW-DF2": -0.59, "RPBE": -0.49}, {"member": "InP", "note": "Its own record lists a doubt.", "r²SCAN+rVV10": -0.6, "HSE06-D3(BJ)": -0.63, "rev-vdW-DF2": -0.54, "RPBE": -0.51}], "agreement": {"margin": 0.03, "all methods but RPBE": {"on_each_member's_sign": {"agree": 2, "disagree": 0}, "on_each_pair's_order": {"agree": 0, "disagree": 1}}, "all methods": {"on_each_member's_sign": {"agree": 2, "disagree": 0}, "on_each_pair's_order": {"agree": 0, "disagree": 1}}, "HSE06-D3(BJ) against r²SCAN+rVV10": {"on_each_member's_sign": {"agree": 2, "disagree": 0}, "on_each_pair's_order": {"agree": 1, "disagree": 0}, "mean_difference": -0.03, "mean_absolute_difference_as_percent_of_the_mean_size": 5.2, "mean_absolute_difference_in_changes_between_members_as_percent_of_their_mean_size": 0.0}, "rev-vdW-DF2 against r²SCAN+rVV10": {"on_each_member's_sign": {"agree": 2, "disagree": 0}, "on_each_pair's_order": {"agree": 0, "disagree": 1}, "mean_difference": 0.015, "mean_absolute_difference_as_percent_of_the_mean_size": 7.8, "mean_absolute_difference_in_changes_between_members_as_percent_of_their_mean_size": 225.0}, "RPBE against r²SCAN+rVV10": {"on_each_member's_sign": {"agree": 2, "disagree": 0}, "on_each_pair's_order": {"agree": 0, "disagree": 0, "too_close_to_tell": 1}, "mean_difference": 0.08, "mean_absolute_difference_as_percent_of_the_mean_size": 13.8, "mean_absolute_difference_in_changes_between_members_as_percent_of_their_mean_size": 50.0}}}]}